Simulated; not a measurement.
{"formula": "Ca3In2Si3O12", "space_group": "Ia-3d", "property": "point defect", "of": {"defect": "Dy on Ca's site"}, "method": {"name": "r²SCAN supercell at one k-point, searched from several starting structures in PBEsol, corrected for its size, and set against HSE06's band edges, with the 4f electrons of Dy held in the core, as many as Dy³⁺ has", "program": "VASP 6.6.1, with our DFT code for the band edges and the permittivity, and pydefect 0.10.1 for the correction", "known_error": "This sort of defect wasn't checked systematically, but donors' levels deeper than 0.1 eV were 0.4 eV from measured ones on average, and anion vacancies' 0.6 eV; any level at which the 4f shell of Dy gains or loses an electron is missing, and so is any charge that needs one; formation energies were 0.5 eV off for Schottky and Frenkel pairs, nearly all in halides, and a like calculation of neutral oxygen vacancies was 0.8 eV off."}, "notes": ["Charges from +1 to −1 were calculated, in a supercell of 80 atoms whose images lie 10.7 Å apart. There, at one mean-value k-point, away from Γ, VASP relaxed eleven defect structures with PBEsol, and then, with r²SCAN, the best at each charge that the defect held. A relaxation stops, often at its first step in the second functional, once it is predicted to gain under 4 meV more in the first or 8 meV in the second, and that gain is counted. One that runs out of steps may have up to 50 meV left. The size correction (after Kumagai and Oba) uses a static permittivity of 9.6.", "The remaining notes are on the crystal's structure and ground state.", "The gap in r²SCAN is typically 20 to 30% too narrow, by our tests."], "caution": "Some of these results are doubtful; see the notes after them.", "structure": {"cell": {"a": 12.331}, "sites": [["Ca", "24c", 0.125, 0, 0.25], ["In", "16a", 0, 0, 0], ["Si", "24d", 0.375, 0, 0.25], ["O", "96h", 0.0404, 0.0528, 0.6611]], "relaxed_in": "r²SCAN", "starting_structure": "a calculated one from the Materials Project"}, "values": {"host_band_gap_eV": 5.66, "stable_charges": [1, 0], "further_charges_may_be_stable": true, "transition_levels": [{"charges": "+1/0", "above_valence_band_eV": null, "below_conduction_band_eV": null}], "formation_energy_with_fermi_level_at_valence_band_top_eV": {"+1": -3.42, "0": null, "-1": 7.82}, "formation_energy_with_fermi_level_in_mid_gap_eV": -0.59, "growth_for_these_energies": {"favours_the_defect": "most", "chemical_potentials_from_elements_at_0_K_eV": {"Dy": -5.46, "Ca": -4.16}, "in_equilibrium_with": ["elemental In", "solid InO from Alexandria", "solid Dy₂Si₂O₇ from the Materials Project"]}, "unpaired_electrons_outside_4f_shells": {"+1": 0, "0": 1}}, "ground_state": {"method": "r²SCAN", "program": "our DFT code", "energy_above_hull_meV_per_atom": 0, "magnetic_order": "none"}, "notes_on_the_results": {"notes": ["Aligned by the mean electrostatic potential, HSE06's valence-band top lies 0.81 eV below r²SCAN's, and its conduction-band bottom 0.27 eV above r²SCAN's, whose gap is 4.59 eV with the supercell's settings. Unless it is said below, a deep level stays put while those edges move, so its depth changes by that edge's shift.", "It isn't known whether the defect can turn negative.", "At a charge of +1, it has 8 O at 2.34 to 2.45 Å, where Ca had 8 O at 2.41 to 2.52 Å. At a charge of 0 the defect has the localised electron. 44% of its orbital is on one In, with 21% in all on three O nearby. The In's 6 bonds to O, of 2.13 to 2.18 Å, lengthen by between 0.10 and 0.18 Å.", "At a charge of −1 it or the atoms near it can rearrange, but the best such structure that was found misses being stable by 0.26 eV where it comes nearest: it has 8 O at 2.29 to 2.66 Å, where Ca had 8 O at 2.41 to 2.52 Å.", "The following capture's numbers are only for information, and aren't settled, since the energy of one of its two charges isn't. At a charge of 0 the defect can capture a hole from the valence-band top, which frees 5.32 eV. The atoms then move, by 2.3 amu^½ Å in mass-weighted distance, and give 1.34 eV to phonons, so the emission peaks at 3.98 eV. Of that relaxation, 0.38 eV is the correction for the cell's size, mostly for the ions' polarisation beyond it. The motion and its forces are only those within the cell. By the forces that set off that motion, the phonons' mean energy is 66 meV, and so the Huang–Rhys factor is 20. That makes the band 0.70 eV wide at half its height in the cold, and 0.76 eV at 300 K. The two states' parabolas cross 3.0 eV up, which is the classical barrier to capture without light. Any error in HSE06's gap passes into these energies.", "The 4f electrons of Dy are held in the core, so any band edge, level or trapping that they would bring is left out. At a charge of −1 the extra electrons spread widely from each of the search's usual starting structures that settled in PBEsol, whose conduction band lies too low. So four distorted starting structures were relaxed again at a k-point where that band lies 0.96 eV higher. The lowest structure that kept those electrons localised was relaxed in r²SCAN at the usual k-point, and kept them there too.", "At a charge of 0 the electron is loosely trapped. In our tests such ones came out up to 1.1 eV deeper than in HSE06, so that charge's energy and levels aren't settled.", "These numbers aren't settled, and are only for information. With the Fermi level at the valence-band top, the formation energy came out at 1.89 eV at a charge of 0. A localised carrier's energy is from an orbital of the distorted cell without it, and moves with its band edge from r²SCAN to HSE06. Counted from the valence-band top, the runs put the level (+1/0) at 5.32 eV.", "O₂ is taken as no richer than at 1000 K and 1 bar, and all else is at 0 K. With the Fermi level less than 3.42 eV above the valence-band top its energy is below zero, so it would form until it had pushed the Fermi level back.", "Only the nearest neighbours are listed, so longer bonds may be left out. HSE06 often makes so wide a gap too narrow, by a few tenths of an eV or, in the widest, by over 2 eV, so levels may lie further from one edge or both than is given, and one just inside the true gap may be missed. The edges' error also passes into the formation energies of charged states, and of those with a shallow or localised carrier."]}, "run_times": {"this_property": ["Our DFT code, r²SCAN single point (80 atoms, 3×3×3 k-mesh): 11 s on 16 vCPUs (AMD EPYC).", "Our DFT code, HSE06 single point (80 atoms, 2×2×2 k-mesh): 2.9 min on 32 vCPUs (AMD EPYC).", "Our DFT code, r²SCAN single point with band energies (80 atoms, 3×3×3 k-mesh, bands at 4 k-points): 12 s on 16 vCPUs (AMD EPYC).", "Our DFT code, r²SCAN DFPT Γ-point phonons, permittivity and Born charges with their ground state (80 atoms, 3×3×3 k-mesh, further k-points of its own for the field's response): 5.4 min on 16 vCPUs (AMD EPYC).", "pydefect, finite-size charge corrections, 15 runs: 2 to 3 s each on 4 vCPUs (AMD EPYC), summing to 32 s.", "Its runs, timed or not, include those on the perfect crystal, and any on an element, but not those behind its hull of competing phases."]}}